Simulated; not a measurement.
{"formula": "FeV4O12", "space_group": "P1", "property": "band gap", "method": {"name": "HSE06, without phonons or spin–orbit coupling", "program": "dft", "known_error": "In our tests on 44 magnetic insulators of 3d metals, HSE06 missed the measured gap, mostly an edge of absorption, by 0.7 eV on average, and was usually too wide."}, "notes": ["Whether the gap is direct is judged in the zone of the magnetic cell, which is twice as large as the crystal's primitive cell and folds its bands.", "Excitations within a partly filled d shell can absorb light far below this gap.", "The remaining notes are on the crystal's structure and ground state.", "r²SCAN+U can choose the wrong magnetic order, or give one to a crystal that really has none."], "values": {"band_gap_eV": 2.71, "gap_type": "indirect, but nearly direct", "least_direct_gap_eV": 2.74, "sizes_of_the_largest_moments_within_atomic_spheres_μB": {"Fe": 4.01, "O": 0.66, "V": 0.15}}, "structure": {"cell": {"a": 5.927, "b": 6.534, "c": 6.575, "alpha": 78.11, "beta": 75.57, "gamma": 76.08}, "sites": [["Fe", "1a", 0, 0, 0], ["V", "1a", 0.053, 0.8396, 0.5366], ["V", "1a", 0.5251, 0.226, 0.3172], ["V", "1a", 0.5278, 0.7232, 0.7177], ["V", "1a", 0.9995, 0.4389, 0.1576], ["O", "1a", 0.0562, 0.2962, 0.9624], ["O", "1a", 0.0801, 0.9626, 0.286], ["O", "1a", 0.2315, 0.367, 0.2997], ["O", "1a", 0.3305, 0.6784, 0.5772], ["O", "1a", 0.372, 0.908, 0.8955], ["O", "1a", 0.5096, 0.0461, 0.5347], ["O", "1a", 0.5302, 0.5323, 0.9159], ["O", "1a", 0.6615, 0.0939, 0.1144], ["O", "1a", 0.7244, 0.3897, 0.3214], ["O", "1a", 0.8369, 0.684, 0.5868], ["O", "1a", 0.9739, 0.0185, 0.7018], ["O", "1a", 0.9747, 0.6964, 0.0521]], "relaxed_in": "r²SCAN+U (U = 2.5 eV on Fe and 1 eV on V)", "starting_structure": "a calculated one from the Alexandria database"}, "ground_state": {"method": "r²SCAN+U", "program": "dft", "energy_above_hull_meV_per_atom": 107, "band_gap_eV": 1.38, "magnetic_order": "antiferromagnetic", "kind_of_order_is_decided_in_this_method": false}, "notes_on_the_results": {"notes": ["The remaining notes are on the crystal's structure and ground state.", "The crystal's relaxation began in space group C2 with 17 atoms in the primitive cell, and didn't keep that symmetry."]}, "run_times": {"this_property": ["HSE06 single point with band energies (34 atoms, 16 k-points, bands at 4 k-points, spin-polarised): 91 s on 16 vCPUs (AMD EPYC)."]}}